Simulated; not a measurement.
{"formula": "BaZrS3", "space_group": "Pnma", "property": "an insulator's optical gap, which is its quasiparticle gap less the exciton's binding", "method": {"name": "G₀W₀ with the Wannier–Mott model, starting from the crystal as relaxed in r²SCAN+rVV10", "program": "dft", "as_run": ["Optical gap by G₀W₀, with the Wannier–Mott model in place of the Bethe–Salpeter equation, in the DFT code, from r²SCAN's states on its structure from r²SCAN+rVV10. Spin–orbit coupling, phonons and the ions' screening are left out."], "by_quantity": ["optical gap: G₀W₀ and the Wannier–Mott model, for the lowest exciton, which may be dark or indirect; with the binding by the Wannier–Mott model"], "in_general": "The lowest singlet exciton's binding energy is taken off G₀W₀'s gap from r²SCAN, which copper can make 1 eV too low. Spin–orbit coupling, phonons and the ions' screening are left out. The result missed 45 measured optical gaps above 3 eV by 0.4 eV on average, against HSE06's 0.8. It was 0.3 eV too high in d⁰ and f⁰ oxides under 5 eV, probably partly because our basis is incomplete, and averaged 0.3 too low above 5 eV. The DFT code calculates the quasiparticle levels and solves the equation. Our own scripts extrapolate both in k-points and basis, subtract the binding from the gap, and use the Wannier–Mott formula for an exciton that is too wide.", "caveats": ["No parameter was fitted to measurement, but r²SCAN is G₀W₀'s usual start here because it came nearest to measured gaps in tests, which may have included this crystal."]}, "notes": ["Optical gap by G₀W₀, with the Wannier–Mott model in place of the Bethe–Salpeter equation, in the DFT code, from r²SCAN's states on its structure from r²SCAN+rVV10. Spin–orbit coupling, phonons and the ions' screening are left out."], "caution": "Some of these results are doubtful; see the notes after them.", "values": {"optical_gap_by_G₀W₀_and_the_Wannier–Mott_model_in_eV": "2.03 (with the binding by the Wannier–Mott model)", "energy_of_the_lowest_direct_exciton_by_G₀W₀_and_the_Wannier–Mott_model_in_eV": 2.03, "excess_of_the_least_direct_gap_over_the_band_gap_by_G₀W₀_before_the_exciton_in_eV": 0, "binding_energy_of_the_exciton_that_the_optical_gap_counts_in_eV": "0.04 (by the Wannier–Mott model)", "band_gap_by_G₀W₀_before_the_exciton_in_eV": 2.07, "is_found_to_have_a_dark_or_weak_lowest_exciton_with_no_bright_line_within_0.4_eV_(counted_as_no_if_its_brightness_isn't_calculated)": false}, "structure": {"cell": {"a": 7.098, "b": 9.993, "c": 7.011}, "sites": [["Ba", "4c", 0.0467, 0.25, 0.4902], ["Zr", "4a", 0, 0, 0], ["S", "4c", 0.4951, 0.25, 0.5633], ["S", "8d", 0.2105, 0.533, 0.7105]], "relaxed_in": "r²SCAN+rVV10", "starting_structure": "a calculated one from the Materials Project"}, "notes_on_the_results": {"notes": ["Band gap by G₀W₀: 2.07 eV, direct, at Γ. Other k-points, in another valley or along a flat band, lie so near an edge in energy that whether the gap is direct is too close to tell. Taken at face value, the valence band is 0.02 eV lower at the zone-boundary point k = (0.5, 0, 0.5) than at Γ. Here k is in the reciprocal axes of the conventional cell.", "The bands' curvature at r²SCAN's least direct gap suggests an exciton with a radius of 25 Å, too wide for the equation's k-meshes, so the equation wasn't tried. The Wannier–Mott model stands in, with r²SCAN's masses and an electronic permittivity of 8.28 by perturbation theory. It gives a binding energy of 0.04 eV. The exciton's brightness isn't calculated.", "Optical gap: 2.03 eV, with a numerical error of about 0.06 eV."], "on_the_method": {"caveats": ["The bands' curvature at r²SCAN's least direct gap suggests an exciton with a radius of 25 Å, too wide for the equation's k-meshes, so the equation wasn't tried. The Wannier–Mott model stands in, with r²SCAN's masses and an electronic permittivity of 8.28 by perturbation theory. It gives a binding energy of 0.04 eV."], "uncertainty_of_the_calculation": {"optical gap": "0.06 eV"}}}, "run_times": {"this_calculation": ["G₀W₀@r²SCAN quasiparticle energies with their ground state, 3 runs (20 atoms): from 42 s (2 k-points, 1,209 bands, 100 eV screening cutoff) to 96 s (4 k-points, 1,209 bands, 100 eV screening cutoff) on 4 vCPUs (Intel Xeon), summing to 3.4 min.", "G₀W₀@r²SCAN quasiparticle energies with their ground state, 2 runs (20 atoms): 35 s (2 k-points, 2,473 bands, 165 eV screening cutoff) and 71 s (16 k-points, 1,209 bands, 100 eV screening cutoff) on 16 vCPUs (AMD EPYC).", "G₀W₀@r²SCAN quasiparticle energies with their ground state, 2 runs (20 atoms): 57 s (32 k-points, 1,209 bands, 100 eV screening cutoff) and 90 s (2 k-points, 4,814 bands, 260 eV screening cutoff) on 60 vCPUs (AMD EPYC).", "r²SCAN+rVV10 single point with band energies, 2 runs (20 atoms, 24 k-points): 16 s (bands at 1 k-point) and 18 s (bands at 6 k-points) on 4 vCPUs (Intel Xeon).", "r²SCAN single point, 2 runs (20 atoms): 14 s (24 k-points) and 29 s (90 k-points) on 4 vCPUs (Intel Xeon 6975P-C).", "r²SCAN single point with band energies, 3 runs (20 atoms, 24 k-points): from 25 s (bands at 10 k-points) to 36 s (bands at 57 k-points) on 4 vCPUs, summing to 96 s.", "r²SCAN single point with band energies (20 atoms, 90 k-points, bands at 53 k-points): 53 s on 16 vCPUs (Intel Xeon).", "r²SCAN DFPT permittivity and Born charges with their ground state (20 atoms, 96 k-points, 384-point k-mesh for the field's response in a reduced basis): 5.8 min on 16 vCPUs (AMD EPYC).", "Together these used 5.1 vCPU-hours."]}}